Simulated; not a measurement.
{"formula": "Cs2SnAs2Te6", "space_group": "P-3", "property": "Mössbauer parameters", "of": {"nucleus": "119Sn"}, "method": {"name": "r²SCAN+rVV10", "program": "dft", "known_error": "In our tests its isomer shifts missed 27 measured ones by 0.12 mm/s on average, and its splittings were typically a quarter off, and too large for tin(II)."}, "notes": ["The parameters are for atoms at rest. Velocities are for the γ ray of 23.87 keV. The splitting has the sign of eQVzz, for the excited level's tabulated quadrupole moment Q of −132 mb (Stone, IAEA, INDC(NDS)-0833, 2021).", "The isomer shift is against CaSnO₃ or SnO₂, from the density at the nucleus by a straight line that is fitted to the measured shifts of 27 sites. How well it ranks similar crystals hasn't been tested.", "Spin–orbit coupling is left out, which can move the gradients at and beside Sn and Te. In our tests it moved some heavy elements' by next to nothing, and Bi's in Bi₂Se₃ by over half.", "The remaining notes are on the crystal's structure and ground state.", "Without spin–orbit coupling, a narrow gap in r²SCAN+rVV10 of a compound of Sb, Te, Hg or Tl can be too wide as well as too narrow."], "values": {"sites": {"Sn": {"isomer_shift_mm_per_s": 1.83, "quadrupole_splitting_mm_per_s": 0.17, "Vzz_1e21_V_per_m2": -2.11, "asymmetry": 0, "Vzz_axis": "along c"}}}, "structure": {"cell": {"a": 7.769, "c": 8.241}, "sites": [["Cs", "2d", "1/3", "2/3", 0.3808], ["Sn", "1a", 0, 0, 0], ["As", "2d", "1/3", "2/3", 0.9279], ["Te", "6g", 0.1287, 0.332, 0.7711]], "relaxed_in": "r²SCAN+rVV10", "starting_structure": "a guess, made by putting other elements into a structure that a learned potential had relaxed, and scaling its cell"}, "ground_state": {"method": "r²SCAN+rVV10", "program": "dft", "energy_above_hull_meV_per_atom": 49, "magnetic_order": "none"}, "notes_on_the_results": {"notes": ["By Löwdin's projections, Sn's valence shell holds 1.40 s and 2.26 p electrons, of which the p orbital along the axis of Vzz holds 0.76 electrons, and the two across it 0.75 each on average. These counts move charge from anions to cations, so they compare only between sites with like neighbours, and to about 0.03 electron. In our tests an imbalance of under 0.2 electron followed the gradient poorly. In a few test crystals an s electron was worth about +3.6 mm/s of shift, and a p electron −0.4."]}, "run_times": {"this_property": ["r²SCAN+rVV10 single point with electric field gradients (11 atoms, 5×5×5 k-mesh): 11 s on 16 vCPUs (Intel Xeon).", "r²SCAN+rVV10 single point (11 atoms, 5×5×5 k-mesh): 12 s on 16 vCPUs (Intel Xeon).", "Together these used 6.1 vCPU-minutes."]}}